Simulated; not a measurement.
{"formula": "CrFe2C", "space_group": "Pnma", "property": "magnetic ground state among collinear orders", "method": {"name": "r²SCAN", "program": "dft", "known_error": "On metals of V to Ni other than oxides and halides in our tests, it told rightly whether a magnet has a net moment or is an antiferromagnet in 82 of 96, made strong magnets' net moments 14% too large on average, and gave moments to 13 of 22 that have no magnetic order. Its competing phases and elements may have used any of our builds. Put on one zero, their energies agreed within 0.13 meV per atom in nine of ten, but about one magnetic run in fifty ended in another state."}, "notes": ["The moments are spins alone, and a site's is that within a sphere whose radius is about 0.4 of its atom's shortest bond.", "Moments that are too large can reverse the polarisation's sign, as they do in iron.", "r²SCAN puts the magnetic metals Cr, Fe and Co too low in energy beside many of their compounds, so one that has been made can seem unstable, most of all where that element is among its competing phases.", "In our tests r²SCAN made most magnetic metals' net moments too large, a few by over half. A weak moment can be several times too large, and even a large one may not be real."], "caution": "Some of these results are doubtful; see the notes after them.", "structure": {"cell": {"a": 5.112, "b": 6.907, "c": 4.459}, "sites": [["Cr", "4c", 0.0304, 0.25, 0.1502], ["Fe", "8d", 0.1721, 0.0717, 0.6551], ["C", "4c", 0.373, 0.25, 0.9218]], "relaxed_in": "r²SCAN", "starting_structure": "a calculated one from the Open Quantum Materials Database"}, "values": {"magnetic_order": "ferrimagnetic", "kind_of_order_is_decided_in_this_method": true, "net_moment_μB_per_formula_unit": 1.99, "magnetisation_T": 0.59, "site_moments_μB": {"Cr": -1.93, "Fe": 2.1}, "spin_polarisation_at_fermi_level_percent": -79, "list_of_orders": [{"order": "the ground state's order (spins opposed in none of the Fe–Fe pairs at 2.46 Å, all of the Cr–Fe pairs at 2.60 Å and none of the Cr–Cr pairs at 3.72 Å)", "energy_meV_per_magnetic_atom": 0}, {"order": "spins opposed in none of the Fe–Fe pairs at 2.46 Å, 3/4 of the Cr–Fe pairs at 2.60 Å and half of the Cr–Cr pairs at 3.72 Å", "energy_meV_per_magnetic_atom": 32}, {"order": "spins opposed in half of the Fe–Fe pairs at 2.46 Å, half of the Cr–Fe pairs at 2.60 Å and none of the Cr–Cr pairs at 3.72 Å", "energy_meV_per_magnetic_atom": 34}, {"order": "spins opposed in all of the Fe–Fe pairs at 2.46 Å, half of the Cr–Fe pairs at 2.60 Å and none of the Cr–Cr pairs at 3.72 Å", "energy_meV_per_magnetic_atom": 118}]}, "ground_state": {"method": "r²SCAN", "program": "dft", "energy_above_hull_meV_per_atom": 193}, "notes_on_the_results": {"notes": ["By their coarse meshes of k-points, the list's energies can be several meV off.", "The polarisation is averaged over about 0.1 eV, and is negative since it favours the minority spin.", "Spins are parallel out to 2.57 Å, and opposed in all of the Cr–Fe pairs at 2.60 Å and in all at 2.63 Å.", "This is the lowest state found from 64 collinear starts. The list's distances and energies, per Cr or Fe atom, are from rougher runs with fewer k-points, on the structure relaxed from parallel spins. Some spins of a parallel start turned over by themselves, so there is no relaxed parallel state to compare with. The list leaves out further states, from +51 up."]}}